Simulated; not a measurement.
{"formula": "Sc3CSb", "space_group": "Cmmm", "property": "Bader charges", "method": {"name": "r²SCAN, with Bader's analysis of the density", "program": "our DFT code", "known_error": "In our tests on over 100 crystals, our DFT code's and VASP's mean charges of an element differed by 0.01 e in the median, and by about 0.3 e at most, in perchlorates, where our DFT code's match a calculation with all the electrons."}, "notes": ["Sites are numbered by element in the order of the structure's list, and are given only where an element's atoms differ by 0.05 e or more.", "A Bader charge is not an oxidation state: in a salt it's usually smaller, and in an alloy it also counts how the atoms share the space.", "Our own script averages the atoms' charges, and gives any maximum of the density on a bond between two like atoms of a non-metal or metalloid to those atoms.", "Electrons between the atoms, as in an electride, count as an atom's unless the density has a maximum there.", "The values leave out spin–orbit coupling."], "structure": {"cell": {"a": 6.307, "b": 13.434, "c": 4.46}, "sites": [["Sc", "4e", 0.25, 0.25, 0], ["Sc", "4g", 0.2367, 0, 0], ["Sc", "4j", 0, 0.1298, 0.5], ["C", "4i", 0, 0.1283, 0], ["Sb", "4j", 0, 0.3634, 0.5]], "relaxed_in": "r²SCAN", "starting_structure": "a calculated one from the Alexandria database"}, "values": {"mean_charges_e": {"Sc": 1.43, "C": -2.37, "Sb": -1.92}, "charges_of_unlike_sites_e": {"Sc1": 1.54, "Sc2": 1.47, "Sc3": 1.28}, "mean_basin_volumes_Å3": {"Sc": 12.5, "C": 17.7, "Sb": 39.1}}, "ground_state": {"method": "r²SCAN", "program": "our DFT code", "energy_above_hull_meV_per_atom": 17, "magnetic_order": "none"}, "notes_on_the_results": {"notes": ["The remaining notes are on the crystal's structure and ground state.", "The crystal lies 17 meV per atom above another structure of this formula, one from OQMD in space group Pm-3m."]}, "run_times": {"this_property": ["Our DFT code, r²SCAN single point with Bader charges (10 atoms, 448 k-points): 31 s on 4 vCPUs (AMD EPYC)."]}}